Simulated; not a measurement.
{"formula": "Ag2MnSnS4", "space_group": "Pmn2_1", "property": "lattice thermal conductivity", "of": {"temperature_K": 300}, "method": {"name": "the phonons' Boltzmann equation with three-phonon, four-phonon and isotope scattering but none by spins, and wave-like tunnelling between branches, on forces from r²SCAN", "program": "The DFT code, phono3py 4.13 and FourPhonon 1.3, with our own scripts for the force constants", "known_error": "In our test of r²SCAN near 300 K on 44 crystals that are bonded in three dimensions, it lay typically 13% above single crystals' measured values and 50% above polycrystals', and one in ten was off by a factor of 2. None of those was a metal or a magnet, or held hydrogen."}, "notes": ["The crystal is taken as perfectly ordered, and any mixing of its elements on one kind of site, as in a solid solution, would usually lower the conductivity, and greatly if their masses differ widely.", "The conductivity is a mean over directions, for the perfect lattice as it is at 0 K, whether or not that survives to this temperature.", "The force constants were fitted to the forces in 46 randomly displaced supercells, with Born charges found by perturbation theory with PBEsol+U, on the crystal as relaxed in that, with a U of 3.9 eV on Mn.", "The strongest bonds set the cubic forces' share, which says little of a loosely held atom.", "The carriers' medians are weighted by the heat that each mode carries, and that of the free path needn't be the product of the other two. These medians follow whichever modes still carry the heat, so more scattering can raise them.", "Branches are counted from the lowest at each wavevector.", "The phonons' mesh has 441 wavevectors, and a listed mode's share of the heat is that of all its equivalent wavevectors together. The modes nearest Γ also stand for the longer waves that the mesh misses, so their shares, and those of the lowest frequencies, depend on the mesh. The four-phonon rates are sampled at random, so the lifetime and share of a mode that is scattered mostly that way can be far off.", "Tunnelling between branches is in the conductivity, and is left out of the shares of the heat and of the medians.", "The heat capacity and the diffusivity too are the vibrations' alone.", "Wavevectors q are in the reciprocal axes of the conventional cell.", "The values leave out spin–orbit coupling.", "The remaining notes are on the crystal's structure and ground state.", "r²SCAN can choose the wrong magnetic order, or give one to a crystal that really has none."], "caution": "The crystal's structure or ground state is in some doubt; see the notes after the results.", "structure": {"cell": {"a": 7.896, "b": 7.143, "c": 6.694}, "sites": [["Ag", "4b", 0.253, 0.1725, 0], ["Mn", "2a", 0, 0.6576, 0.0176], ["Sn", "2a", 0, 0.3362, 0.5139], ["S", "2a", 0, 0.3465, 0.1531], ["S", "2a", 0, 0.6459, 0.6568], ["S", "4b", 0.2495, 0.8321, 0.1222]], "relaxed_in": "r²SCAN", "starting_structure": "a calculated one from the Materials Project"}, "values": {"conductivity_W_per_m_K": 1.0, "conductivity_by_axis_W_per_m_K": {"a": 1.2, "b": 0.8, "c": 0.96}, "isotopically_pure_conductivity_W_per_m_K": 1.0, "conductivity_in_100_nm_grains_W_per_m_K": 0.73, "conductivity_by_axis_within_one_100_nm_grain_W_per_m_K": {"a": 0.98, "b": 0.53, "c": 0.69}, "frequency_below_which_heat_is_carried_in_100_nm_grains_cm-1": {"50%": 33, "90%": 129}, "percent_of_heat_by_the_lowest_three_branches_in_100_nm_grains": 50, "lattice_thermal_diffusivity_mm2_per_s": 0.61, "isochoric_heat_capacity_MJ_per_m3_K": 1.63, "heat_carriers": {"median_free_path_nm": 25, "median_speed_km_per_s": 1.5, "median_lifetime_ps": 14, "percent_of_heat_capacity_that_carries_half_the_heat": 0.46}, "frequency_below_which_heat_is_carried_cm-1": {"50%": 26, "90%": 98}, "percent_of_heat_by_frequency_cm-1": {"0 to 20": 37, "20 to 40": 32, "40 to 60": 9, "60 to 80": 9, "80 to 100": 4, "100 to 120": 2, "120 to 140": 2, "140 to 160": 1, "160 to 180": 0, "180 to 200": 1, "over 200": 4}, "percent_of_heat_by_branch": {"1": 24, "2": 28, "3": 11, "4": 5, "5": 1, "6": 1, "7 to 48": 30}, "modes_that_carry_the_most_heat": [{"branch": 3, "at": "q = (0, 1/7, 0)", "equivalent_wavevectors": 2, "frequency_cm-1": 26, "speed_km_per_s": 3.8, "lifetime_ps": 28, "percent_of_heat": 4.7}, {"branch": 2, "at": "q = (0, 1/7, 1/9)", "equivalent_wavevectors": 4, "frequency_cm-1": 17, "speed_km_per_s": 2.0, "lifetime_ps": 59, "percent_of_heat": 4.2}, {"branch": 1, "at": "q = (1/7, 0, 0)", "equivalent_wavevectors": 2, "frequency_cm-1": 10, "speed_km_per_s": 1.7, "lifetime_ps": 120, "percent_of_heat": 3.6}, {"branch": 2, "at": "q = (0, 0, 1/9)", "equivalent_wavevectors": 2, "frequency_cm-1": 8, "speed_km_per_s": 1.5, "lifetime_ps": 160, "percent_of_heat": 3.2}, {"branch": 4, "at": "q = (0, 1/7, 1/9)", "equivalent_wavevectors": 4, "frequency_cm-1": 34, "speed_km_per_s": 3.4, "lifetime_ps": 14, "percent_of_heat": 2.8}, {"branch": 2, "at": "q = (1/7, 0, 1/9)", "equivalent_wavevectors": 4, "frequency_cm-1": 17, "speed_km_per_s": 1.9, "lifetime_ps": 39, "percent_of_heat": 2.4}, {"branch": 1, "at": "q = (0, 1/7, 0)", "equivalent_wavevectors": 2, "frequency_cm-1": 10, "speed_km_per_s": 1.4, "lifetime_ps": 96, "percent_of_heat": 2.3}, {"branch": 1, "at": "q = (1/7, 1/7, 1/9)", "equivalent_wavevectors": 8, "frequency_cm-1": 17, "speed_km_per_s": 1.4, "lifetime_ps": 34, "percent_of_heat": 2.3}], "heat_capacity_weighted_anharmonic_linewidth_percent_of_frequency": 3.7, "cubic_forces_at_classical_thermal_displacements_percent_of_harmonic": 23, "four_phonon_percent_of_heat_carrying_phonons_scattering": 28, "tunnelling_percent_of_conductivity": 12}, "ground_state": {"method": "r²SCAN", "program": "dft", "energy_above_hull_meV_per_atom": 5, "magnetic_order": "antiferromagnetic"}, "notes_on_the_results": {"notes": ["The forces are those of the antiferromagnetic state that was calculated, at 0 K. Its spins then have less symmetry than the crystal, so the fit averages the force constants over their domains, and misses the harmonic forces by 0.4%. Heat that the spins carry is left out, and so is their scattering of phonons. That scattering would lower the lattice's part, above all where the spins are disordered. In our test at 300 K, MnF₂, MnO and MnTe, and NiO and Fe₂O₃ with a U, came out at 0.7 to 1.4 times their measured conductivities, but Cr₂O₃ at 3.4 times.", "The conductivity would be 43% higher without four-phonon scattering, and unchanged in the relaxation-time approximation.", "Our own correction for the longest sound waves, which phono3py's mesh samples poorly, gives 16% of the conductivity.", "The grains' walls are taken to scatter every phonon. The conductivity in grains includes 0.12 W/(m K) of tunnelling, which was calculated again with the walls' scattering added to the modes' widths. The values by axis within one grain include tunnelling.", "Tunnelling isn't calculated again for the mean values without four-phonon scattering and with one isotope of each element, but is held at 0.12 W/(m K).", "By the fitted force constants, the lowest optical mode at Γ is 30 cm⁻¹, moving the atoms mostly along a, with 87% of its kinetic energy on Ag and 13% on S; and the lowest mode of the waves that double the cell, at q = (0, 1/2, 0), is 24 cm⁻¹, moving the atoms mostly along a, with 57% of its kinetic energy on Ag, 19% on S and 17% on Sn. Under 40 cm⁻¹ the fit can be off by tens of cm⁻¹, and can hide a weak instability. A mode can be low because its atoms are heavy, so these shares needn't show which atom is held most loosely.", "A separate calculation of its harmonic spectrum, by frozen waves, found no imaginary mode at its own wavevectors.", "The remaining notes are on the crystal's structure and ground state.", "The crystal lies 5 meV per atom above another structure of this formula, one built by analogy with a form of Ag₂ZnSnS₄, in space group I-4.", "Without a U, the gap in r²SCAN of a compound with moments on an open d shell can be several times too narrow."]}, "run_times": {"this_property": ["Drawing of randomly displaced supercells: 3 s on 4 vCPUs (AMD EPYC).", "r²SCAN single point, 50 runs (spin-polarised): from 55 s (128 atoms, 4 k-points) to 7.6 min (96 atoms, 12 k-points) on 16 vCPUs, summing to 1.9 h.", "PBEsol+U single point (32 atoms, 16 k-points, spin-polarised): 81 s on 4 vCPUs (Intel Xeon).", "PBEsol+U single point, 2 runs (32 atoms, spin-polarised): 31 s (54 k-points) and 57 s (64 k-points) on 16 vCPUs.", "PBEsol+U relaxation (32 atoms, 32 k-points, spin-polarised, 6 steps): 27 s on 16 vCPUs (AMD EPYC).", "PBEsol+U single point with band energies, 3 runs (32 atoms, 54 k-points, spin-polarised): from 51 s (bands at 6 k-points) to 6.5 min (bands at 88 k-points) on 16 vCPUs (Intel Xeon), summing to 8.6 min.", "PBEsol+U DFPT permittivity and Born charges with their ground state (32 atoms, 54 k-points, further k-points of its own for the field's response, spin-polarised): 25 min on 16 vCPUs (Intel Xeon).", "phono3py and FourPhonon, phonon Boltzmann transport with three-phonon scattering and randomly sampled four-phonon processes, after a fit of force constants to given forces (16 atoms, 441 three-phonon q-points): 4.8 min on 16 vCPUs (Intel Xeon).", "Together these used 41 vCPU-hours."]}}